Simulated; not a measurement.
{"conductor": "NiSi (MnP type)", "space_group": "Pnma", "boundary": "(111) twin boundary", "disorientation_deg": 83, "guest": "N as an interstitial", "series": ["The resistance that guests add to the (111) twin boundary of NiSi (MnP type)", "The resistance that N adds to conductors' grain boundaries"], "method": "Landauer transmission at zero bias between two semi-infinite perfect crystals, from plane-wave PAW DFT in our DFT code, in r²SCAN, PBEsol and LAK (the meta-GGA of Lebeda, Aschebrock and Kümmel), all on one structure. The junction's potential comes from a slab of 161 atoms, with about 15 Å or more of each crystal, k-points that span 38 Å or more, a Gaussian smearing of 0.1 eV and no search for lower electronic states. Each crystal's potential comes from a bulk run of its own. The plane waves fade out smoothly around 510 eV in r²SCAN, 480 eV in PBEsol and 570 eV in LAK. The conductance per area, G, is averaged over the electrons' energies at 300 K, with the atoms at rest, and is summed over 851 inequivalent k-points in r²SCAN, which the program refined. With G₁ and G₂ the perfect crystals' ballistic conductances, the specific resistance is 1/G − (1/G₁ + 1/G₂)/2, a formula that takes the arriving electrons' directions to be randomised. 1 fΩ m² is 10⁻¹⁵ Ω m². Those sizes and methods are of the cell with 2.63 guests per nm². The clean boundary has the same cutoffs, in its own repeat.", "structure_found_by": "The clean boundary is flat, ordered and at 0 K. 1,863 trials on interatomic potentials, ranked by the learned potential PET-MAD, proposed its forms, at the crystal's own composition. r²SCAN relaxed the best in a periodic bicrystal, whose boundaries are about 13 Å apart, and this is the lowest that ended soundly, or the simplest that ties with it. It was then set between two perfect crystals at r²SCAN's lattice, which were held at the offset of that bicrystal's grains, and r²SCAN relaxed the 20 Å between them again, in a slab with about 7 Å or more of each. At 0.88 guests per nm², a learned potential proposed the guest's sites, r²SCAN relaxed 6 of them, and the lowest sound one was taken. Each denser cell starts from that site in a smaller repeat, with no new search, so it needn't be the lowest form at its coverage, and whether it would form wasn't calculated. Every cell was relaxed as a bicrystal with guests at one of its two boundaries, whose grains could part and slide, and then between perfect crystals as the clean one was. The guests are an ordered array, and not a random one. The dilute guest had no moment over 0.1 μB, so no cell has spin.", "tests": "On 15 ordered grain boundaries in 11 conductors, 25 Å of each crystal in the slab changed the resistance by at most 0.5%. Relaxing a region about 10 Å thicker around each of those boundaries changed its resistance by at most 2%. As a second code, SIESTA with TBtrans repeated 200 of our smaller ordered boundaries in PBEsol, on the same structures and by the same formula. Of those, 95 had a guest, and 183 were drawn at random. It gave no result on 2 more. Our DFT code's whole resistance differed from SIESTA's by a median 1.3%, and by at most 20%. In seven null tests, in which the guest was the host's own atom in a shaken supercell, the resistance came within 1.5% of the clean boundary's, and our margin for a real change is twice that. Without the refined run, what the guests add in the main method moved by a median 0.2% of the clean boundary's resistance, and by at most 3%, in 51 cells of 19 cases. A null test at copper's coherent twin was then 3.6% off, so without that run the margin is 7% at a boundary that reflects under a tenth.", "lab_check": "We found no usable measurement of what a known amount of an impurity adds to a boundary's resistance. On elemental metals' clean boundaries this method missed its lab check, as in earlier studies, since real polycrystals resisted up to several times as much.", "the_dilute_site": {"about": "In r²SCAN, PBEsol and RPBE, on r²SCAN's structures, scaled to each method's lattice, at a fixed length and at 0 K. A negative energy favours the boundary over the guest's lowest such site in the bulk. In 20 tests, twice the area moved such an energy by about 0.04 eV on average (3 to 6% of the mean size), and by 0.2 eV at most. The lab check above isn't of these energies.", "sort": "an added atom", "distance_from_the_boundary's_plane_A": 0.0, "segregation_energy_eV": {"r²SCAN": -1.1, "PBEsol": -1.2, "RPBE": -0.95}}, "by_coverage": [{"guests_per_nm2": 0.88, "guests'_spacing_along_their_rows_and_between_those_A": [10.1, 11.3], "doubts": ["Some of these results are doubtful; see the notes after them."], "results": {"r²SCAN": {"specific_resistance_fOhm_m2": 1.49, "conductance_per_fOhm_m2": 0.3205, "perfect_crystal's_ballistic_conductance_per_fOhm_m2": 0.612, "percent_of_channels_reflected": 47.6, "program's_estimate_of_the_k_sum's_error_in_the_conductance_percent": 0.7}, "PBEsol": {"specific_resistance_fOhm_m2": 1.43, "conductance_per_fOhm_m2": 0.3287, "perfect_crystal's_ballistic_conductance_per_fOhm_m2": 0.622, "percent_of_channels_reflected": 47.1, "program's_estimate_of_the_k_sum's_error_in_the_conductance_percent": 0.7}, "LAK": {"specific_resistance_fOhm_m2": 1.54, "conductance_per_fOhm_m2": 0.3142, "perfect_crystal's_ballistic_conductance_per_fOhm_m2": 0.607, "percent_of_channels_reflected": 48.2, "program's_estimate_of_the_k_sum's_error_in_the_conductance_percent": 0.6}}, "clean_boundary's_specific_resistance_fOhm_m2": {"r²SCAN": 1.55, "PBEsol": 1.47, "LAK": 1.63}, "added_resistance_fOhm_m2": {"r²SCAN": -0.07, "PBEsol": -0.04, "LAK": -0.09}, "added_as_percent_of_the_clean": {"r²SCAN": -4, "PBEsol": -3, "LAK": -6}, "agreement": "The change is within our margin of 3% in some of the methods.", "in_r²SCAN": {"guest's_neighbours_within_1.25_times_its_shortest_bonds_A": {"Si": [1.82, 1.82], "Ni": [2.01, 2.01, 2.15, 2.15]}, "widening_over_the_clean_boundary_A": 0.02, "grains'_slide_from_the_start_A": 0.0, "largest_change_in_a_distance_under_3.5_A_from_the_start_A": 0.03, "guest's_Bader_charge_e": "left out, as the program doubted its basins"}, "notes_on_the_results": {"doubts": ["In r²SCAN and PBEsol and LAK this cell or the clean one lacks the second, refined self-consistent run, so their difference is less sure."]}}, {"guests_per_nm2": 2.63, "guests'_spacing_along_their_rows_and_between_those_A": [6.1, 6.2], "doubts": ["Some of these results are doubtful; see the notes after them."], "results": {"r²SCAN": {"specific_resistance_fOhm_m2": 1.43, "conductance_per_fOhm_m2": 0.3265, "perfect_crystal's_ballistic_conductance_per_fOhm_m2": 0.612, "percent_of_channels_reflected": 46.7, "program's_estimate_of_the_k_sum's_error_in_the_conductance_percent": 0.6}, "PBEsol": {"specific_resistance_fOhm_m2": 1.4, "conductance_per_fOhm_m2": 0.3319, "perfect_crystal's_ballistic_conductance_per_fOhm_m2": 0.621, "percent_of_channels_reflected": 46.5, "program's_estimate_of_the_k_sum's_error_in_the_conductance_percent": 0.6}, "LAK": {"specific_resistance_fOhm_m2": 1.45, "conductance_per_fOhm_m2": 0.3227, "perfect_crystal's_ballistic_conductance_per_fOhm_m2": 0.607, "percent_of_channels_reflected": 46.8, "program's_estimate_of_the_k_sum's_error_in_the_conductance_percent": 0.6}}, "clean_boundary's_specific_resistance_fOhm_m2": {"r²SCAN": 1.55, "PBEsol": 1.47, "LAK": 1.63}, "added_resistance_fOhm_m2": {"r²SCAN": -0.12, "PBEsol": -0.07, "LAK": -0.18}, "added_as_percent_of_the_clean": {"r²SCAN": -8, "PBEsol": -5, "LAK": -11}, "agreement": "All 3 methods with a value have it lower the resistance, by 5% to 11%.", "in_r²SCAN": {"guest's_neighbours_within_1.25_times_its_shortest_bonds_A": {"Si": [1.81, 1.82], "Ni": [2.02, 2.03, 2.18, 2.18]}, "widening_over_the_clean_boundary_A": 0.06, "grains'_slide_from_the_start_A": 0.01, "largest_change_in_a_distance_under_3.5_A_from_the_start_A": 0.11, "guest's_Bader_charge_e": -1.96}, "notes_on_the_results": {"doubts": ["The methods differ by more than twofold on what the guest adds, so its size is unsettled.", "In r²SCAN and PBEsol and LAK this cell or the clean one lacks the second, refined self-consistent run, so their difference is less sure."]}}], "the_boundary": {"about": "In r²SCAN, for the clean boundary in the periodic bicrystal. A bond joins unlike atoms within 2.94 Å. An atom is disturbed if its neighbours lie, as a root mean square, over a tenth of the shortest bond from their places in either grain.", "lattice_constants_A": [5.111, 3.345, 5.569], "energy_J_m2": 0.748, "excess_volume_A3_per_A2": 0.21, "repeat's_area_A2": 38.1, "the_boundary's_plane_is": "a mirror", "disturbed_atoms_per_nm2": 36.8, "net_bonds_missing_per_nm2": 10.5, "shortest_distances_A": {"bicrystal": {"Ni–Ni": 2.59, "Ni–Si": 2.23, "Si–Si": 2.27}, "bulk": {"Ni–Ni": 2.64, "Ni–Si": 2.26, "Si–Si": 2.65}}}, "structure_at_2.63_guests_per_nm2": {"guest's_place_among_the_atoms_between_counted_from_0": 33, "repeat_in_the_plane_A": [[6.1081, 0.0, 0.0], [-1.8314, 6.2326, 0.0]], "lower_crystal": {"fills_the_heights_below_A": 2.605, "vectors_A": [[6.1081, 0.0, 0.0], [-1.8314, 6.2326, 0.0], [-1.8314, 1.2567, 2.5006]], "atoms_A": [["Ni", -0.723, -0.018, 2.472], ["Ni", 0.434, 3.707, 3.684], ["Ni", 2.573, 3.728, 5.239], ["Ni", 1.416, 0.002, 4.028], ["Si", 0.009, 3.21, 1.385], ["Si", -0.298, 1.529, 4.242], ["Si", 1.841, 0.499, 6.326], ["Si", 2.147, 2.18, 3.469]]}, "atoms_between_A": [["Ni", 4.405, 2.466, 2.737], ["Si", 2.151, 2.171, 3.471], ["Ni", 0.439, 3.699, 3.688], ["Si", 1.844, 5.467, 3.826], ["Si", 4.289, 4.461, 3.878], ["Ni", 1.42, -0.006, 4.031], ["Si", -0.295, 1.523, 4.237], ["Ni", 3.556, 1.228, 4.977], ["Ni", 2.582, 3.716, 5.24], ["Si", 0.326, 3.423, 5.972], ["Ni", -1.391, 4.945, 6.175], ["Si", 1.847, 0.483, 6.331], ["Si", 2.459, 5.708, 6.393], ["Ni", 5.697, 1.238, 6.517], ["Si", 3.984, 2.767, 6.755], ["Ni", 1.73, 2.48, 7.475], ["Ni", 0.741, 4.978, 7.742], ["Si", 4.589, 4.673, 8.461], ["Ni", 2.875, 6.203, 8.703], ["Si", -0.004, 1.732, 8.791], ["Si", 2.472, 0.741, 8.926], ["Ni", 3.857, 2.522, 9.051], ["Si", 2.154, 4.044, 9.228], ["Ni", -0.126, 3.692, 9.965], ["Ni", 0.7, -0.012, 10.21], ["Si", 2.738, 5.899, 11.049], ["Ni", 2.819, 1.208, 11.192], ["Si", 0.494, 1.905, 11.392], ["Si", 4.318, 3.043, 11.411], ["Ni", 2.071, 3.708, 11.425], ["Si", 0.307, 5.236, 11.598], ["Ni", 4.897, 1.221, 12.739], ["Ni", 4.122, 4.957, 12.739], ["N", 1.669, 2.22, 12.738], ["Si", 0.307, 5.236, 13.879], ["Ni", 2.071, 3.707, 14.052], ["Si", 4.318, 3.042, 14.066], ["Si", 0.494, 1.905, 14.086], ["Ni", 2.819, 1.207, 14.285], ["Si", 2.738, 5.899, 14.428], ["Ni", 0.7, -0.012, 15.267], ["Ni", -0.126, 3.691, 15.513], ["Si", 2.154, 4.043, 16.249], ["Ni", 3.858, 2.521, 16.426], ["Si", 2.472, 0.74, 16.551], ["Si", -0.004, 1.731, 16.687], ["Ni", 2.875, 6.202, 16.774], ["Si", 4.589, 4.673, 17.017], ["Ni", 0.741, 4.977, 17.735], ["Ni", 1.73, 2.479, 18.002], ["Si", 3.984, 2.766, 18.722], ["Ni", 5.697, 1.237, 18.96], ["Si", 2.459, 5.707, 19.084], ["Si", 1.847, 0.482, 19.147], ["Ni", -1.39, 4.944, 19.302], ["Si", 0.326, 3.422, 19.506], ["Ni", 2.582, 3.715, 20.237], ["Ni", 3.556, 1.226, 20.501], ["Si", -0.295, 1.522, 21.241], ["Ni", 1.42, -0.007, 21.446], ["Si", 4.289, 4.46, 21.599], ["Si", 1.844, 5.465, 21.651], ["Ni", 0.439, 3.698, 21.79], ["Si", 2.151, 2.169, 22.007], ["Ni", 4.405, 2.465, 22.741]], "upper_crystal": {"fills_the_heights_above_A": 22.872, "vectors_A": [[-6.1081, 0.0, 0.0], [1.8314, -6.2326, 0.0], [1.8314, -1.2567, 2.5006]], "atoms_A": [["Ni", 5.018, 6.239, 15.237], ["Ni", 3.861, 2.514, 16.449], ["Ni", 1.723, 2.494, 18.004], ["Ni", 2.88, 6.219, 16.792], ["Si", 4.286, 3.011, 14.15], ["Si", 4.593, 4.692, 17.007], ["Si", 2.455, 5.722, 19.091], ["Si", 2.148, 4.041, 16.234]]}}, "run_times": ["r²SCAN relaxation between two leads, in our DFT code (110 atoms): 18 s on one H200.", "r²SCAN relaxation of a bicrystal and its third vector, in our DFT code, 4 runs (80 to 241 atoms): 53 to 434 s each on 32 vCPUs (AMD EPYC 9755, Intel Xeon).", "r²SCAN relaxation between two leads, in our DFT code, 2 runs (111 to 331 atoms): 242 to 1,451 s each on 32 vCPUs (AMD EPYC 9755, Intel Xeon).", "r²SCAN transmission in our DFT code (481 atoms): 712 s on one H100.", "PBEsol transmission in our DFT code (481 atoms): 930 s on one H100.", "LAK transmission in our DFT code (481 atoms): 1,956 s on one H100.", "r²SCAN transmission in our DFT code, 2 runs (160 to 161 atoms): 3,105 to 5,780 s each on 32 vCPUs (AMD EPYC 9755).", "PBEsol transmission in our DFT code, 2 runs (160 to 161 atoms): 2,378 to 3,222 s each on 32 vCPUs (AMD EPYC 9755).", "LAK transmission in our DFT code, 2 runs (160 to 161 atoms): 3,006 to 7,482 s each on 32 vCPUs (AMD EPYC 9755)."]}